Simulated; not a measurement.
{"film": "Ru", "face": "Ru(10-15)", "precursor": "Ru(C6H6)(chd)", "co_reactants": ["N2H4"], "abbreviations": {"chd": "1,3-cyclohexadiene, C6H8", "C6H6": "benzene, C6H6"}, "about": "A calculated cycle of thermal atomic layer deposition (ALD), in growth on one face of the film itself, so it says nothing of nucleation on another material. Its values are calculated, and use a measurement only where they say so. The precursor and the process may never have been tried, and volatility wasn't calculated. * marks an adsorbed species, (g) a gas and (s) a solid. Formulas show which atoms are joined, and no multiple bonds.", "caveat": "In rev-vdW-DF2's tests of this slab with Cl, CO and an adatom, a finer k-mesh than the energies' moved an energy of adsorption by up to 0.01 eV (0.6%), a wider cell (where the site was the same) by 0.01 eV (0.6%), and more held layers by 0.13 eV (7.0%), where the percentages are of those energies' mean size.", "series": ["Thermal ALD on Ru(10-15) with N2H4, in which the metal's precursor changes", "Thermal ALD on Ru(10-15) from Ru(C6H6)(chd), in which the co-reactant changes", "Thermal ALD from Ru(C6H6)(chd) and N2H4, in which the film or its face changes"], "conditions": "Ru(C6H6)(chd) at 10 Pa for 2 s, then N2H4 at 100 Pa for 10 s, each followed by 5 s in vacuum.", "method": {"slab": "The slab was cut from the crystal at rev-vdW-DF2's lattice (a = 2.711, c = 4.276 Å), and is 7.2 Å thick, with its lowest 50% of atoms held. It has narrow (0001) terraces, between steps of both close-packed sorts.", "dft": "Plane-wave PAW DFT in our DFT code. Each adsorbed fragment and each step was calculated alone on a slab about 11 to 14 Å wide. Learned potentials proposed poses and paths, and rev-vdW-DF2 gave the structures and the adsorbates' harmonic vibrations. r²SCAN+rVV10, optB88-vdW and RPBE are single points on those. optB88-vdW is close kin to rev-vdW-DF2, so their agreement shows little. RPBE has no dispersion, and can leave a molecule unbound on those structures, which acts as a false barrier to its landing, so its kinetics means little for bulky precursors.", "network": "The steps were listed by rule: the loss of each ligand, the scissions of small fragments, chosen transfers of H and of ligands, and the ways to volatile products. A step outside that list may be faster. A metal complex or silane that any of our cycles doses is taken only in the pose in which it lands, even where a step makes it on the face. Some have a form that is lower by 0.2 to about 2 eV, so such a step can be far too slow. A larger ligand breaks down only by the one or two routes that a rough search with the learned potential PET-MAD found easiest, and takes H in one order. That choice matters: for one Ru precursor, adding other cycles' carbon fragments cut the growth 7 to 600 times, and the precursor's own deposition thousands of times.", "rates": "Harmonic transition-state theory, on the adsorbates' own modes less a saddle's lowest, with those under 50 cm⁻¹ raised to that, and ideal gases with their full entropy. There's no tunnelling, and equivalent paths count once. Diffusion and a molecule's landing in its adsorbed state are assumed to have no barrier. An atom joins or leaves a solid, with no barrier, as a bare adatom. On a flat face a lone one usually lies well above the solid, so the last ligand may leave more easily at a real step or island. A metal atom can also do so with one of the face's O, as at a kink, and in a further run with one halogen. Either can give etching, which may or may not be real. Where DFT's layers of a compound film's own elements, or of Al or Zn, gather into islands, atoms also pass straight between those and the solids, which can speed etching as well as growth, though a step's values are a lone adatom's. Other atoms first have to leave theirs.", "simulation": "Our own mean-field rate equations, with 15 sites a nm² and nothing fitted to measurements, ran from the clean face for up to 100 cycles. Residues can go on building up for thousands, so even a growth that isn't marked as still changing may later fall, or stop. By-products never return, one with a metal, Si or B but no C or H leaves no faster than its vapour pressure in that functional allows (where it isn't also a reactant, and the calculated solids and 100 Pa of O2 can make it up; RPBE's is often many powers of ten above the others', and can give false etching), and the face keeps its structure. In a cycle, residues stay on top and block the face, and a solid that their chemical potentials favour is only noted. The precursor was also run by itself, on the steps that all its cycles on this face share, and once more with its metal's carbides, nitrides, oxides and phosphides free to grow and one atomic layer of the film within reach. Any carbon of its own can also become graphite, with no barrier, in a third such run, and in no other. In those three its own O, and its N except on a nitride, are crowded as its other fragments are. No other solid has a surface of its own, so the model can miss the growth of an oxide that ends a real window. The cycles ended sooner only where they repeated exactly, or were very slow to integrate. Any others are marked as still changing if their deposit varied by over 5% plus 0.005 atoms a nm² in the last 30, unless they swing. A swing's mean can depend on the time steps. Bare foreign adatoms that are under 1e-20 a site name no solid, unless the face also holds islands of them, or bare carbon chains.", "crowding": "A fragment's binding weakens as in DFT's layers of it, or of one with the same two or more atoms other than H, and steeply beyond the densest, which a small cell can make too sharp for a large ligand. Any other, and NH3, is raised by the layer's spreading pressure times its van der Waals footprint, and if it's volatile by at most its binding. Any attraction in DFT's layers is left out, unless single atoms gather into islands. A gas with a calculated vapour pressure counts as volatile above 1e-4 Pa, a sharp switch that can itself start or stop the growth. Only this cycle's own layers lend their curves, so another cycle on this face may crowd the same fragment differently. A molecule that may lie on top of the layer takes almost no room, so one that evaporates slowly can pile up past a layer. A metal complex's saddle is raised as its reactants are, and any other by the mean of its two sides. There are no hydrogen bonds between unlike species, so NH3 and H2O are hindered too much. In 5678 of our rev-vdW-DF2 calculations of a fragment or a saddle in a layer of another, made after this rule was chosen, the mean rise was 0.52 eV, and 0.80 eV by this rule, whose mean error was 0.50 eV (77% of the rises' mean size). 40% of those layers were of O, CO, Cl or F, and 75% on pure metals. A full layer can jam, since a step's products need their whole size in it, which can give a false lack of growth. Growth can be very sensitive to those sizes: making one residue 7% smaller cut one cycle's a hundredfold, and giving fragments that differ only in H their own sizes, in place of one, moved some onsets by over 200 K, in several functionals alike. The model also assumes that H crowds only H, that bare metal atoms crowd only each other, that a co-reactant's own O, N, halogen, Si, B, Al or Zn species crowd only each other (but for O beside a halide or oxide precursor), and that all the rest crowd each other. In DFT's layers those groups do crowd each other. The assumption stands in for a real layer's defects and for reactions on top of it, so the groups' amounts can add up to more than a real face holds. One further run has a single group. Where a layer was calculated in two cells, and its lone fragment binds more strongly in the wider one than in the narrower, that gain is left out, as is any smaller repulsion."}, "checks_against_measurements": ["This model missed our pass mark against published processes (70% of each outcome right, and temperatures within 50 K, better than guessing their median and 75% in order). So did an earlier version, whose cases guided its changes. It ran at its own doses, on flat faces, and is fitted to no case, but wasn't built blind to any. Growth counted, self-limited or not, at any temperature that the paper tried, unless one foreign solid stayed favoured. The figures are rev-vdW-DF2's. Its new cases are too few for a pass. Of 6 processes that grew the metal, it grew it in 3, but all of those are just old cases with one more dose. In 6 that grew an oxide or a nitride, it grew no metal, but nothing else either. For 7 precursors, its temperatures of decomposition were a mean 219 K from the published ones (42% of the absolute temperature; +162 K with its sign), or 120 K (23%; +40 K) if their carbon can become graphite, against 85 K for guessing their median. Many of the published ones are only upper bounds, and one is disputed. On the old cases, which are no test of the changes, it grew the metal in 19 of the 24 that did (RPBE in 4, and rev-vdW-DF2 in 2 if every adsorbate crowds every other), and wrongly in 3 of the 11 that didn't. It was off by 78 K (16%; +58 K) in 18 lowest reported temperatures of growth, against 47 K for guessing, and by 267 K (50%; +255 K) in 8 of decomposition, or 126 K (24%; +37 K) with graphite, against 86 K. Temperatures outside 50 to 650 °C count as those ends, and without graphite 9 of the 15 precursors didn't decompose below 650 °C. Most of the processes that grew the metal burn the ligands of Ru, Rh or Ir, and none confirms the model's growth from a chloride, or of a silicide or an aluminide.", "Against the tabulated enthalpies of 26 whole reactions of 12 precursors (halides, carbonyls and RuO₄), for each molecule of precursor, the mean absolute error was 1.57 eV (47% of the mean size) in rev-vdW-DF2, 1.59 (47%) in r²SCAN+rVV10, 1.94 (57%) in optB88-vdW and 1.76 (52%) in RPBE. Every one was too far uphill in every method, so the methods' spread doesn't show this error. VASP repeated three of them in all but RPBE, and was a further 0.05 to 0.36 eV uphill (2% to 13% of the error). In rev-vdW-DF2, 93 differences between them of over 0.3 eV (5.1 on average) were 15% off, and 95% had the right sign. So rev-vdW-DF2 missed our pass mark (0.5 eV and 15%). For 3 that burn two precursors' ligands, the mean absolute error was 5.53 eV (8.9% of the mean size) in rev-vdW-DF2, 4.46 (7.1%) in r²SCAN+rVV10, 5.67 (9.1%) in optB88-vdW and 4.88 (7.8%) in RPBE. So rev-vdW-DF2 missed our pass mark (the same).", "Against 15 barriers of small molecules on Ru, Rh, Ir and NiAl, derived from measurements (three are those of functionals that match molecular beams, one of them RPBE), the mean absolute error was 0.41 eV (46% of the mean size) in rev-vdW-DF2, 0.50 (55%) in r²SCAN+rVV10, 0.35 (39%) in optB88-vdW and 0.16 (18%) in RPBE. On average rev-vdW-DF2 put the 7 from the gas 0.56 eV (77%) too low, the 5 splittings on the surface 0.29 eV (31%) too low and the 3 recombinations 0.28 eV (22%) too high. In rev-vdW-DF2, 29 differences between them of over 0.2 eV (0.87 on average) were 58% off, and 86% had the right sign. So rev-vdW-DF2 missed our pass mark (0.2 eV and 25%, with differences under 50% off and 85% right in sign). RPBE met it. Trends between faces are barely tested. No measured case had a halogen, a precursor or a large ligand, or was on Mo or a silicide.", "Against 9 binding energies of H, O and small molecules on Ru, Rh and Ir, derived from measurements, the mean absolute error was 0.33 eV (29% of the mean size) in rev-vdW-DF2, 0.49 (43%) in r²SCAN+rVV10, 0.33 (29%) in optB88-vdW and 0.29 (25%) in RPBE. In rev-vdW-DF2, all of them were too strong. RPBE's error is mostly that of NH₃ and two alkanes, which it binds too weakly or not at all. In rev-vdW-DF2, 7 differences between them of over 0.2 eV (0.61 on average) were 25% off, and 100% had the right sign. So rev-vdW-DF2 missed our pass mark (0.2 eV and 25%, with differences under 50% off and 85% right in sign). Trends between faces are barely tested. No measured case had a halogen, a precursor or a large ligand, or was on Mo or a compound."], "this_network": {"fragments": 54, "steps": {"with a saddle": 74, "with no saddle on their lowest proposed path": 2}, "layers": 13}, "how_steps_are_given": "Each functional's list is the reaction energy and the barrier (electronic, in eV), and log10 of the rate constant per second at 200, 300 and 400 °C. All are for the bare face, and count from reactants that lie apart, so crowding changes them. A rate is the constant times each reactant's coverage, and a landing's is for one site at its dose's pressure. The bonds and the prefactor are rev-vdW-DF2's, and the prefactor goes with the electronic barrier at 300 °C. The lists of fastest steps rank only scissions, chosen transfers and desorption, and not additions or most other reverse steps, which may be faster.", "cycle": {"simulation": "rev-vdW-DF2's at 375 °C", "outcome": "self-limited growth, with solid C favoured", "its last cycle's balance for each Ru atom, to two figures, without traces but with side reactions, which an endless supply of gas can make huge": "Ru(C6H6)(chd)(g) + 1.2e+07 N2H4(g) → Ru(s) + 0.12 chd(g) + 1.8 C6H6(g) + 0.11 C2H4(g) + 0.37 HCN(g) + 2.4e+07 H2(g) + 1.2e+07 N2(g) + 65000 NH3(g)", "route": "One closed route along that cycle's net flows, for one unit of Ru. Others run beside it, so its net reaction needn't be the balance. On balance this route takes up no N2H4.", "net": {"reaction": "Ru(C6H6)(chd)(g) → Ru(s) + 2 C6H6(g) + H2(g)", "electronic energy, and free energy at 200, 300 and 400 °C with each gas at 1 bar, in eV": {"rev-vdW-DF2": [-1.04, -2.57, -2.84, -3.11], "r²SCAN+rVV10": [-0.88, -2.41, -2.68, -2.95], "optB88-vdW": [-1.18, -2.71, -2.98, -3.25], "RPBE": [-1.33, -2.86, -3.13, -3.41]}, "agreement": "The functionals agree on the sign at 300 °C, where they differ by up to 0.45 eV, or 15% of its mean size.", "by_other_methods": {"about": "Enthalpy at 298 K, partly from measurement. The gases and the solid's free atoms are in each method, in Gaussians, with rev-vdW-DF2's vibrations. The atoms condense by their elements' measured enthalpies of sublimation (CRC Handbook, 2000), and a compound forms from its elements in rev-vdW-DF2. It has no spin–orbit coupling, whose lowering of a heavy atom would put deposition further downhill. No rate or simulation uses it. Against the tabulated enthalpies of 12 reductions of gaseous halides and oxides by H₂, the mean absolute error was 0.46 eV (20% of the mean size) in ωB97M-V, 0.55 (23%) in ωB97M(2) and 0.35 (15%) in CCSD(T). So ωB97M-V missed our pass mark (0.5 eV and 15%). On the 26 reactions by which the slabs' methods were checked, the mean absolute error was 0.72 eV (21% of the mean size) in ωB97M-V, 0.85 (25%) in ωB97M(2) and 0.32 (9.4%) in CCSD(T). On the 3 that burn ligands, the mean absolute error was 1.68 eV (2.7% of the mean size) in ωB97M-V, 1.68 (2.7%) in ωB97M(2) and 0.32 (2.1%) in CCSD(T) (on the 1 that gave a value). No scored case had Rh or Ir.", "enthalpy_at_25_°C_eV": {"CCSD(T)": -0.82, "ωB97M-V": -1.44, "ωB97M(2)": -0.48}}}, "doses": [{"dose": "Ru(C6H6)(chd)", "sum": "Ru(C6H6)(chd)(g) → Ru(s) + 2 C6H6(g) + H2(g)", "steps": [{"step": "Ru(C6H6)(chd)(g) → Ru(C6H6)(chd)*", "rev-vdW-DF2": [-4.08, 0.0, 3.7, 3.7, 3.6], "r²SCAN+rVV10": [-4.68, 0.0, 3.7, 3.7, 3.6], "optB88-vdW": [-3.79, 0.0, 3.7, 3.7, 3.6], "RPBE": [-1.02, 0.0, 3.7, 3.7, 3.6]}, {"step": "Ru(C6H6)(chd)* → Ru(chd)* + C6H6*", "note": "Its lowest proposed path had no saddle. Any further barrier is the height of a pose on that path over the lowest one.", "rev-vdW-DF2": [-1.95, 12.1, 12.4, 12.5], "r²SCAN+rVV10": [-2.04, 0.22, 11.1, 11.5, 11.8], "optB88-vdW": [-2.05, 0.0, 13.0, 13.1, 13.1], "RPBE": [-2.18, 0.0, 13.0, 13.1, 13.1], "log10_prefactor": 13.4}, {"step": "Ru(chd)* → Ru(cyclo[CH2CHCHCHCHCH])* + H*", "rev-vdW-DF2": [-0.43, 0.28, 10.6, 11.0, 11.3], "r²SCAN+rVV10": [-0.45, 0.31, 10.3, 10.7, 11.1], "optB88-vdW": [-0.43, 0.3, 10.3, 10.8, 11.1], "RPBE": [-0.41, 0.3, 10.4, 10.8, 11.1], "bonds_at_the_saddle": "C–H 1.40 Å", "log10_prefactor": 13.4}, {"step": "Ru(cyclo[CH2CHCHCHCHCH])* → Ru* + cyclo[CH2CHCHCHCHCH]*", "note": "Its top is the highest of several saddles.", "rev-vdW-DF2": [0.04, 1.11, 1.4, 3.4, 4.7], "r²SCAN+rVV10": [0.03, 1.23, 0.2, 2.4, 3.9], "optB88-vdW": [0.03, 1.13, 1.3, 3.3, 4.6], "RPBE": [0.06, 1.47, -2.4, 0.2, 2.1], "bonds_at_the_saddle": "Ru–C 3.00 Å", "log10_prefactor": 13.1}, {"step": "cyclo[CH2CHCHCHCHCH]* → C6H6* + H*", "rev-vdW-DF2": [-0.55, 0.32, 10.6, 10.9, 11.2], "r²SCAN+rVV10": [-0.59, 0.34, 10.3, 10.7, 11.0], "optB88-vdW": [-0.48, 0.42, 9.5, 10.0, 10.5], "RPBE": [-0.33, 0.55, 8.1, 8.9, 9.5], "bonds_at_the_saddle": "C–H 1.42 Å", "log10_prefactor": 13.7}, {"step": "C6H6* → C6H6(g)", "times": "2", "rev-vdW-DF2": [2.53, 2.53, -10.4, -5.7, -2.5], "r²SCAN+rVV10": [2.88, 2.88, -14.1, -8.8, -5.1], "optB88-vdW": [2.37, 2.37, -8.6, -4.2, -1.2], "RPBE": [0.93, 0.93, 6.7, 8.4, 9.5], "log10_prefactor": 16.6}, {"step": "2 H* → H2*, with no saddle by assumption", "note": "Many starts of H2* fell apart as they relaxed on the learned potential PET-MAD, so the simulation lets it split and rejoin with no saddle, beside any path that has one. DFT didn't test that.", "reaction_energy_eV": {"rev-vdW-DF2": 0.68, "r²SCAN+rVV10": 0.75, "optB88-vdW": 0.67, "RPBE": 0.64}}, {"step": "H2* → H2(g)", "rev-vdW-DF2": [0.61, 0.61, 7.9, 9.0, 9.7], "r²SCAN+rVV10": [0.76, 0.76, 6.3, 7.6, 8.5], "optB88-vdW": [0.55, 0.55, 8.5, 9.5, 10.1], "RPBE": [0.41, 0.41, 10.0, 10.7, 11.1], "log10_prefactor": 14.3}, {"step": "Ru* → Ru(s)", "reaction_energy_eV": {"rev-vdW-DF2": -0.42, "r²SCAN+rVV10": -0.42, "optB88-vdW": -0.39, "RPBE": -0.36}}]}]}, "competing_reactions": {"fastest_steps_of_each_reactant_and_ligand": {"Ru(C6H6)(chd)*": [{"step": "Ru(C6H6)(chd)* → Ru(chd)* + C6H6*", "values": "as above"}, {"step": "Ru(C6H6)(chd)* → Ru(cyclo[CCHCHCHCHCH])(chd)* + H*", "rev-vdW-DF2": [-1.94, 0.24, 11.7, 12.0, 12.2], "r²SCAN+rVV10": [-2.05, 0.24, 11.6, 11.9, 12.1], "optB88-vdW": [-1.95, 0.28, 11.2, 11.6, 11.8], "RPBE": [-1.9, 0.28, 11.2, 11.6, 11.8], "bonds_at_the_saddle": "C–H 1.56 Å", "log10_prefactor": 14.0}, {"step": "Ru(C6H6)(chd)* → Ru(C6H6)* + chd*", "note": "Its top is the highest of several saddles.", "rev-vdW-DF2": [-2.12, 0.35, 9.8, 10.3, 10.7], "r²SCAN+rVV10": [-2.17, 0.41, 9.0, 9.7, 10.2], "optB88-vdW": [-2.32, 0.22, 11.1, 11.4, 11.6], "RPBE": [-2.54, 0.39, 9.3, 10.0, 10.4], "bonds_at_the_saddle": "Ru–C 2.94 Å", "log10_prefactor": 13.3}, {"step": "Ru(C6H6)(chd)* → Ru(C6H6)(chd)(g)", "rev-vdW-DF2": [4.08, 4.08, -25.9, -18.1, -12.7], "r²SCAN+rVV10": [4.68, 4.68, -32.3, -23.5, -17.3], "optB88-vdW": [3.79, 3.79, -22.8, -15.6, -10.6], "RPBE": [1.02, 1.02, 6.6, 8.7, 10.1], "log10_prefactor": 17.7}], "N2H4*": [{"step": "N2H4* → 2 NH2*", "rev-vdW-DF2": [-2.42, 0.3, 10.9, 11.3, 11.7], "r²SCAN+rVV10": [-2.54, 0.39, 9.9, 10.6, 11.0], "optB88-vdW": [-2.46, 0.26, 11.3, 11.7, 12.0], "RPBE": [-2.49, 0.27, 11.2, 11.6, 11.9], "bonds_at_the_saddle": "N–N 1.81 Å", "log10_prefactor": 14.0}, {"step": "N2H4* → NH2NH* + H*", "rev-vdW-DF2": [-0.56, 0.68, 8.0, 8.9, 9.6], "r²SCAN+rVV10": [-0.62, 0.74, 7.3, 8.3, 9.1], "optB88-vdW": [-0.52, 0.71, 7.6, 8.6, 9.3], "RPBE": [-0.41, 0.81, 6.7, 7.8, 8.6], "bonds_at_the_saddle": "N–H 1.53 Å", "log10_prefactor": 14.9}, {"step": "N2H4* → N2H4(g)", "rev-vdW-DF2": [2.04, 2.04, -4.1, -0.5, 2.0], "r²SCAN+rVV10": [2.25, 2.25, -6.2, -2.2, 0.5], "optB88-vdW": [2.0, 2.0, -3.6, -0.1, 2.4], "RPBE": [1.19, 1.19, 5.0, 7.0, 8.4], "log10_prefactor": 17.5}], "chd*": [{"step": "chd* → cyclo[CH2CHCHCHCHCH]* + H*", "rev-vdW-DF2": [-0.41, 0.24, 11.3, 11.6, 11.7], "r²SCAN+rVV10": [-0.49, 0.23, 11.4, 11.6, 11.8], "optB88-vdW": [-0.36, 0.32, 10.4, 10.8, 11.1], "RPBE": [-0.31, 0.35, 10.1, 10.6, 10.9], "bonds_at_the_saddle": "C–H 1.44 Å", "log10_prefactor": 13.6}, {"step": "chd* → chd(g)", "rev-vdW-DF2": [3.05, 3.05, -14.5, -8.9, -5.0], "r²SCAN+rVV10": [3.44, 3.44, -18.6, -12.3, -7.9], "optB88-vdW": [2.97, 2.97, -13.6, -8.1, -4.4], "RPBE": [1.6, 1.6, 0.9, 3.8, 5.8], "log10_prefactor": 17.9}], "C6H6*": [{"step": "C6H6* → cyclo[CCHCHCHCHCH]* + H*", "rev-vdW-DF2": [-0.25, 0.43, 9.5, 10.1, 10.5], "r²SCAN+rVV10": [-0.39, 0.34, 10.5, 10.9, 11.1], "optB88-vdW": [-0.13, 0.57, 8.1, 8.9, 9.4], "RPBE": [0.03, 0.72, 6.5, 7.5, 8.3], "bonds_at_the_saddle": "C–H 1.51 Å", "log10_prefactor": 13.9}, {"step": "C6H6* → C6H6(g)", "values": "as above"}]}, "the_precursor_alone": {"about": "One dose and purge of the precursor on the clean face at 400 °C, in rev-vdW-DF2's simulation.", "gases_given_off_less_taken_up_per_nm2": {"C6H6(g)": 120, "H2(g)": 65, "Ru(C6H6)(chd)(g)": -63, "chd(g)": 6.6}, "left_on_each_nm2": {"C2*": 8.5, "CHCHC*": 0.096}, "one_of_its_routes": "Ru(C6H6)(chd)(g) → Ru(s) + 2 C6H6(g) + H2(g)", "steps": [{"step": "Ru(C6H6)(chd)(g) → Ru(C6H6)(chd)*", "values": "as above"}, {"step": "Ru(C6H6)(chd)* → Ru(chd)* + C6H6*", "values": "as above"}, {"step": "Ru(chd)* → Ru(cyclo[CH2CHCHCHCHCH])* + H*", "values": "as above"}, {"step": "Ru(cyclo[CH2CHCHCHCHCH])* → Ru* + cyclo[CH2CHCHCHCHCH]*", "values": "as above"}, {"step": "cyclo[CH2CHCHCHCHCH]* → C6H6* + H*", "values": "as above"}, {"step": "C6H6* → C6H6(g)", "times": "2", "values": "as above"}, {"step": "2 H* → H2*, with no saddle by assumption", "values": "as above"}, {"step": "H2* → H2(g)", "values": "as above"}, {"step": "Ru* → Ru(s)", "values": "as above"}]}, "by_thermodynamics": {"about": "Each reactant's most favourable overall reaction by itself or with the film, whatever its rate, among the calculated solids and this network's gases, by rev-vdW-DF2's free energy at 300 °C.", "Ru(C6H6)(chd)": {"reaction": "Ru(C6H6)(chd)(g) → Ru(s) + 17/2 C(s) + 7/2 CH4(g)", "electronic energy, and free energy at 200, 300 and 400 °C with each gas at 1 bar, in eV": {"rev-vdW-DF2": [-5.39, -7.0, -7.3, -7.58], "r²SCAN+rVV10": [-5.57, -7.17, -7.47, -7.75], "optB88-vdW": [-5.54, -7.15, -7.45, -7.73], "RPBE": [-4.44, -6.05, -6.35, -6.63]}, "agreement": "The functionals agree on the sign at 300 °C, where they differ by up to 1.12 eV, or 16% of its mean size."}, "N2H4": {"reaction": "N2H4(g) → 2 H2(g) + N2(g)", "electronic energy, and free energy at 200, 300 and 400 °C with each gas at 1 bar, in eV": {"rev-vdW-DF2": [-0.21, -1.88, -2.13, -2.38], "r²SCAN+rVV10": [-0.06, -1.73, -1.98, -2.23], "optB88-vdW": [-0.34, -2.0, -2.25, -2.51], "RPBE": [-0.4, -2.07, -2.32, -2.57]}, "agreement": "The functionals agree on the sign at 300 °C, where they differ by up to 0.34 eV, or 16% of its mean size."}}, "decomposition_in_the_gas": {"method": "Single points in Gaussian bases in our DFT code, on PBE0-D3(BJ) structures, for the single steps that a search with the learned potential OrbMol-v2 found likeliest. Saddles have transition-state theory's rates, and bonds that break without one a ceiling, from rejoining at every collision. The rates are for 10 Pa of the vapour in 100 Pa of N2, and are forward ones alone, so less is lost where the products rejoin. Surfaces, chains and routes of several steps aren't counted, and can be far faster. Against 5 measured rates of silanes' and aluminium alkyls' eliminations at high pressure, the rates were off by a mean factor of 18.1 in ωB97M-V, 19.8 in PBE0-D3(BJ) and 86.0 in r²SCAN-D4. As free-energy barriers, in ωB97M-V, 8 differences between them of over 0.2 eV (0.68 on average) were 29% off, and 100% had the right sign. So ωB97M-V missed our pass mark (tenfold, with differences under 50% off and 85% right in sign). No transition metal's rate was checked, nor the slowing at low pressure. These rates aren't in the simulation.", "Ru(C6H6)(chd)": {"fastest_at_400_°C": "Ru(C6H6)(chd) → Ru(chd) + C6H6", "doubts": ["A cyclic diene can pass its hydrogens to the metal and on to another ligand, or lose them as H2, in several steps, which the total lacks.", "Some of these results are doubtful; see the notes after them."], "log10 of a ceiling on the calculated channels' forward rate per second at 200, 300 and 400 °C": {"ωB97M-V": [-14.0, -8.3, -4.3], "PBE0-D3(BJ)": [-14.0, -8.3, -4.3], "r²SCAN-D4": [-15.0, -9.1, -5.0], "ωB97M(2)": [-20.2, -13.4, -8.6], "CCSD(T)": [-17.6, -11.3, -6.8]}, "notes_on_the_results": {"doubts": ["ωB97M-V's energy of Ru(C6H6)(chd) → Ru(chd) + C6H6 is 33 kJ/mol below CCSD(T)'s 338 (both electronic), so the main value is unsure.", "The energy of Ru(C6H6)(chd) → Ru(chd) + C6H6 by ωB97M(2) lies 47 kJ/mol outside the other functionals' 305 to 314 (all electronic). Either side may be wrong."]}}, "N2H4": {"fastest_at_400_°C": "N2H4 → 2 NH2", "doubts": ["The total lacks N2H4 → NHNH + H2, which has no rate but may be faster."], "log10 of a ceiling on the calculated channels' forward rate per second at 200, 300 and 400 °C": {"ωB97M-V": [-16.7, -11.6, -8.0], "PBE0-D3(BJ)": [-16.1, -11.1, -7.6], "r²SCAN-D4": [-13.5, -9.0, -5.9], "ωB97M(2)": [-16.8, -11.7, -8.1], "CCSD(T)": [-15.6, -10.7, -7.3]}}}}, "simulated_growth": {"about": "Simulated every 25 °C. Growth is the metal's atoms a nm² in the last cycle, and counts from 0.15. It's unlimited, as in chemical vapour deposition, if it's over 30 or if a dose of the precursor by itself still deposits over a quarter as much after 200 to 1,900 s of it, on the shared steps, which lack any traps or routes that this cycle's add. That deposit may then still be changing, by tenfold or more. What one reactant deposits otherwise is named at about that share, and etching is a net loss of the metal. Such rates assume an endless supply of gas. Self-limited growth needn't be saturated, since the cycle may clear the residues that stop a reactant by itself. A window is where growth is self-limited, the metal's share of the deposit is within 9 at.% of the film's, the precursor doesn't go on depositing with its residues, and no foreign solid is named. One is named only if it's favoured at the end of every dose (in unlimited growth, of the precursor's), among the elements and the incomplete set of compounds, nearly all binary, that were calculated. The face also has to hold over one atom a nm² of each of its foreign elements, even if only in whole ligands, so a solid may be favoured within a window too. Of several, the one that gains most for each of its atoms is named, though another may be more stable. All four functionals put every checked deposition from a halide, a carbonyl or RuO4 too far uphill, by about half of its enthalpy's mean size, so a lack of growth, or etching, may be false even where they agree.", "doubt": "In the model all sites are alike, and each fragment and top has the best place that was found, so on this face every site can act as the step's edge, and the terraces have no paths of their own. As the precursor lands, a ligand already lets go of much of its hold on the metal, so its binding includes that, and its first barriers aren't those of the whole molecule. Whether a search finds such a form is partly chance, and can make similar precursors' binding differ by over 2 eV. The precursor's carbon has no sink in the model's main runs, so any that stays shuts the face, and limits the growth by assumption. A lack of deposition by the precursor alone, or a window's upper end, is therefore no sign that it's stable. In the other limit, if its carbon can also become graphite with no barrier, which may be too easy, the precursor alone first goes on depositing at 300 °C in rev-vdW-DF2. Only bare C atoms and chains become graphite, so any other fragments can jam the face, and delay that by over 100 K. Growth counts as self-limited at 500 to 650 °C in RPBE, though it's unlimited at a lower temperature. Only thresholds tell the two apart, so it may still rise in step with the dose. ", "rev-vdW-DF2": {"outcomes": {"50 to 325 °C": "no growth of Ru, with solid C favoured", "350 to 400 °C": "self-limited growth, with solid C favoured", "425 to 650 °C": "self-limited growth"}, "°C": [100, 150, 200, 250, 300, 350, 400], "Ru in a cycle": [0, 0, 0, 0, 0.026, 0.4, 6.1], "Ru from the precursor alone, with no sink for its carbon": [0, 0, 0, 0, 0, 0, 0], "Ru from the precursor alone, if its residues can form solids, and its carbon graphite, with no barrier": [0, 0, 0, 0, 1.0, 81, 66], "C left in broken ligands by its first dose": [12, 17, 17, 17, 17, 17, 17], "at_325_°C_where_the_cycles_give_no_growth": {"left_on_each_nm2": {"C2*": 8.0, "N*": 1.4, "CHCHC*": 0.44}, "most_limiting_step": "CH2CH* + H* → C2H4*, in the dose and purge of N2H4. Its barrier on the bare face is 0.59 eV. Made ten times faster both ways, it raises the growth a few cycles later from 0.099 to 0.74, the most of 43 tried that pile up no residue. Over the last 20 of 200 more cycles the mean growth is 0.74 with that haste, and 0.099 without."}}, "r²SCAN+rVV10": {"outcomes": {"50 to 350 °C": "no growth of Ru, with solid C favoured", "375 to 400 °C": "self-limited growth, with solid C favoured", "425 to 650 °C": "self-limited growth"}, "°C": [100, 150, 200, 250, 300, 350, 400], "Ru in a cycle": [0, 0, 0, 0, 0, 0.093, 1.2], "Ru from the precursor alone, with no sink for its carbon": [0, 0, 0, 0, 0, 0, 0], "Ru from the precursor alone, if its residues can form solids, and its carbon graphite, with no barrier": [0, 0, 0, 0, 0, 0.58, 42], "C left in broken ligands by its first dose": [9.8, 16, 17, 17, 17, 17, 17], "at_350_°C_where_the_cycles_give_no_growth": {"left_on_each_nm2": {"C2*": 6.0, "N*": 1.9, "CHCHC*": 1.7}, "most_limiting_step": "NHN* → N2* + H*, in the dose and purge of N2H4. Its barrier on the bare face is 1.10 eV. Made ten times faster both ways, it raises the growth a few cycles later from 0.093 to 0.26, the most of 44 tried that pile up no residue. Over the last 20 of 200 more cycles the mean growth is 0.24 with that haste, and 0.093 without."}}, "optB88-vdW": {"outcomes": {"50 to 300 °C": "no growth of Ru, with solid C favoured", "325 to 375 °C": "self-limited growth, with solid C favoured", "400 to 650 °C": "self-limited growth"}, "°C": [100, 150, 200, 250, 300, 350, 400], "Ru in a cycle": [0, 0, 0, 0, 0.096, 2.4, 18], "Ru from the precursor alone, with no sink for its carbon": [0, 0, 0, 0, 0, 0, 0], "Ru from the precursor alone, if its residues can form solids, and its carbon graphite, with no barrier": [0, 0, 0, 0, 0.17, 51, 31], "C left in broken ligands by its first dose": [11, 17, 17, 17, 17, 17, 17], "at_300_°C_where_the_cycles_give_no_growth": {"left_on_each_nm2": {"C2*": 3.5, "CHCHC*": 3.3, "N*": 2.0}, "most_limiting_step": "Ru(C6H6)* → Ru* + C6H6*, in the dose and purge of Ru(C6H6)(chd). Its barrier on the bare face is 0.87 eV. Made ten times faster both ways, it raises the growth a few cycles later from 0.096 to 0.28, the most of 43 tried that pile up no residue. Over the last 20 of 200 more cycles the mean growth is 0.28 with that haste, and 0.096 without. It makes a bare adatom, which real growth may not need."}}, "RPBE": {"outcomes": {"50 °C": "no growth of Ru", "75 to 250 °C": "self-limited growth", "275 to 325 °C": "no growth of Ru, with solid C favoured", "350 °C": "no growth of Ru", "375 to 425 °C": "self-limited growth", "450 to 475 °C": "unlimited growth, with solid C favoured", "500 to 650 °C": "self-limited growth"}, "°C": [100, 150, 200, 250, 300, 350, 400], "Ru in a cycle": [0.45, 0.66, 0.53, 2.5, 0, 0.0082, 2.6], "Ru from the precursor alone, with no sink for its carbon": [0, 0.01, 0.1, 0, 0, 0, 0], "Ru from the precursor alone, if its residues can form solids, and its carbon graphite, with no barrier": [0, 0.01, 3.9, 23, 94, 120], "still_changing_in_the_last_cycle": "100 to 125, 175 to 225 and 275 °C", "earlier_cycles_that_did_grow_where_the_last_doesn't,_if_ten_or_more": {"275 °C": 70, "300 °C": 25}, "C left in broken ligands by its first dose": [1.5, 1.9, 1.4, 1.4, 4.8, 11, 12], "at_50_°C_where_the_cycles_give_no_growth": {"left_on_each_nm2": {"H*": 3.6, "N*": 2.9, "Ru(cyclo[CH2CHCHCHCHCH])*": 2.4, "NH*": 2.1}, "most_limiting_step": "Ru(chd)* → Ru* + chd*, in the dose and purge of N2H4. Its barrier on the bare face is 0.56 eV. Made ten times faster both ways, it raises the growth a few cycles later from 0.026 to 0.24, the most of 22 tried that pile up no residue. Over the last 20 of 200 more cycles the mean growth is 0.21 with that haste, and 0.026 without. It makes a bare adatom, which real growth may not need."}}, "rev-vdW-DF2, if every adsorbate crowds every other": {"50 to 425 °C": "no growth of Ru, with solid C favoured", "450 to 475 °C": "self-limited growth, with solid C favoured", "500 to 650 °C": "self-limited growth"}}, "one_simulated_cycle": {"about": "Cycle 11 of rev-vdW-DF2's simulation at 375 °C, on each nm². Only the largest amounts are given.", "doses": [{"dose": "Ru(C6H6)(chd)", "gases_given_off_less_taken_up": {"C6H6(g)": 2.6, "H2(g)": 1.6, "Ru(C6H6)(chd)(g)": -1.5, "chd(g)": 0.17, "N2(g)": 0.029}, "left_after_its_purge": {"C2*": 8.7, "N*": 0.71, "CHCHC*": 0.16}}, {"dose": "N2H4", "gases_given_off_less_taken_up": {"H2(g)": 36000000, "N2H4(g)": -18000000, "N2(g)": 18000000, "NH3(g)": 96000, "HCN(g)": 0.55, "C2H4(g)": 0.17, "NHNH(g)": 0.05}, "left_after_its_purge": {"C2*": 8.4, "N*": 0.77}}]}, "simulated_window_up_to_400_°C": {"rev-vdW-DF2": "none", "r²SCAN+rVV10": "none", "optB88-vdW": "400 °C", "RPBE": "75 to 250 and 375 to 400 °C", "agreement": "The functionals disagree on whether there is one.", "rev-vdW-DF2, if every adsorbate crowds every other": "none", "what the precursor's own deposition leaves of each window if its carbon can also become graphite with no barrier": {"optB88-vdW": "none", "RPBE": "75 to 200 °C"}, "self-limited growth, without the window's other conditions": {"rev-vdW-DF2": "350 to 400 °C", "r²SCAN+rVV10": "375 to 400 °C", "optB88-vdW": "325 to 400 °C", "RPBE": "75 to 250 and 375 to 400 °C"}}}